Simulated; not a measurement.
{"material": "amorphous SiO₂/largely crystalline HfO₂ with an oxide layer of Cs, at 3.6×10¹⁴ cations/cm²", "family": "thinner and thicker dipole layers between amorphous silica and largely crystalline hafnia", "design": {"dopant": "Cs", "codopant": null, "share": 50, "cations": 4}, "added_cations_1e14_per_cm2": {"Cs": 3.63}, "method": "Learned potentials made this structure. NEP89 quenched the two films, and PET-MAD relaxed them, and then, with every mass set to 25 u, melted the middle of the stack at 5000 K, held it at 3200 K for 4.5 ps, cooled it to 1400 K in 9 ps and then to 100 K, and relaxed it. r²SCAN at 500 eV (PAW, Γ point, dipole correction) then relaxed it for up to 12 steps, towards 0.12 eV/Å. Atoms tagged 0 stayed where the potentials put them, and those tagged 2 moved as one body. The undoped stacks' and crystalline oxides' values were calculated beforehand in the DFT code, with the same PAW files. A threshold shift is the vacuum step of a blank, which is the same stack with a layer of HfO₂, less this stack's. The blank's layer has as many cations as this one. What HSE06 adds to the blank is taken from a blank with eight. No cell was tested for whether bonds still join the silica to the hafnia.", "check_against_measurements": "At this dose the method failed its check. With La, Al and Y, mean shifts from the blank were 0.165 V off, where predicting no shift gives 0.166, though the three came out in the measured order. From the stack with no layer, which wasn't the check's zero, they were 0.05 V off. The measured values were interpolated or scaled from other doses, and the other elements and quantities are unchecked at this one. No measured shift was compared for Cs.", "limits": "There is no silicon channel, gate metal or fixed charge, and the layer was put at the interface by hand. The potentials have no explicit long-range electrostatics. PET-MAD's energies favour large dipoles more than r²SCAN's do, so it probably exaggerates differences between layers. The slab's free faces can set its gap. The melt's height is fixed by an assumed volume for each oxide, which the added thickness mostly repeats.", "note": "This is one small glass. Its step scatters from glass to glass by 0.6 to 1.2 V, depending on the layer, so only the mean of many is a prediction. A state's shares are as the DFT code divides it among the atoms, and another division would give other shares.", "zero_of_the_shifts": "The blank only adds HfO₂ to HfO₂, which should shift nothing, yet its vacuum step lies 0.21 ± 0.05 V from that of the stack with no layer, for an unknown cause. So the zero of these shifts is unsure by about that much, and those from the blank were mostly more negative than the measured ones.", "threshold_shift_of_all_cells_V": {"mean": -1.535, "standard_error": 0.116, "cells": 126, "mean_from_the_stack_with_no_layer": -1.317}, "r2SCAN": {"vacuum_step_hafnia_less_silica_eV": -0.449, "slab_gap_eV": 4.12, "highest_filled_state_shares": {"Si": 0.05, "O": 0.92, "Hf": 0.0, "Cs": 0.03}, "lowest_empty_state_shares": {"Si": 0.02, "O": 0.46, "Hf": 0.5, "Cs": 0.02}, "threshold_shift_V": -0.885, "largest_force_left_eV_per_angstrom": 0.274, "dopants": {"Cs": {"effective_coordination_number": 6.38, "oxygen_bond_angstrom": 3.129, "share_of_its_oxygens_on_Si": 0.54, "share_of_its_oxygens_on_Hf": 0.54}}, "Si_O_Si_bridges": 46, "oxygens_on_one_Si": 4, "O_O_bonds": 0}, "structure_from_the_learned_potentials": {"cell_angstrom": [10.5, 10.5, 29.0], "elements": "Si O O Si Si O O O O Si O O O Si O Si O Si O O O O Si O Si Si Si Si O O Si O O O Si Si Si Si O O O O Si O O O Si O O O O O O O O Si O O O O O O O O O Si O Si O Si O Si O O O Hf O O Hf O Hf Hf Hf O O Hf Hf O Hf O O O Hf O Hf O O O O O Hf Hf O O Hf O Hf O O O O O O Hf Hf O O Hf O O O O O Hf O Hf O O O Hf O Hf O O O Hf Hf O O Hf O O O O Cs Cs O Cs O Cs", "tags": "011110101110101011011100011100110011010010000101001111111101111000100001212211212121211222211211112122212211112111122122121122222212211212112121111111", "positions_angstrom": [[6.169, 8.598, 8.662], [0.456, 0.095, 11.841], [9.792, 3.207, 9.852], [9.724, 10.019, 11.015], [7.198, 5.462, 12.296], [3.147, 6.063, 6.903], [1.762, 7.58, 11.524], [7.966, 6.501, 6.16], [5.291, 8.031, 9.943], [8.806, 7.792, 12.392], [0.309, 3.415, 17.959], [3.481, 0.656, 8.323], [6.415, 4.376, 13.255], [1.668, 5.991, 7.593], [6.038, 5.96, 11.284], [1.436, 3.488, 6.294], [2.362, 9.523, 13.285], [1.765, 0.434, 12.7], [7.749, 8.847, 8.853], [1.612, 4.281, 13.846], [5.032, 1.294, 10.336], [10.147, 7.753, 13.154], [9.06, 3.06, 6.64], [9.16, 4.525, 7.284], [2.323, 1.757, 8.51], [9.984, 4.114, 11.187], [4.872, 3.797, 13.446], [1.922, 6.247, 10.62], [2.502, 4.258, 5.281], [5.231, 5.897, 5.503], [8.911, 7.917, 9.508], [8.503, 4.68, 11.66], [0.892, 1.212, 9.032], [1.892, 6.64, 9.073], [4.772, 6.941, 11.059], [0.601, 3.0, 13.832], [6.396, 6.218, 6.647], [2.638, 7.975, 12.825], [6.425, 4.864, 7.584], [9.197, 1.808, 7.673], [7.663, 6.8, 13.154], [5.918, 7.503, 7.502], [6.14, 3.351, 7.007], [2.119, 2.193, 6.958], [5.834, 2.175, 8.077], [2.925, 2.749, 9.696], [3.899, 4.96, 5.93], [4.226, 7.806, 12.363], [10.445, 3.09, 5.699], [4.702, 3.563, 6.258], [2.346, 6.96, 14.072], [2.888, 1.107, 11.773], [0.721, 5.182, 10.971], [10.394, 3.074, 12.364], [3.526, 5.897, 10.778], [3.786, 2.169, 10.971], [4.372, 3.3, 11.955], [9.056, 0.743, 10.162], [7.493, 2.953, 6.124], [4.065, 5.086, 14.022], [8.545, 7.17, 10.883], [10.137, 8.915, 9.892], [1.376, 1.529, 13.849], [9.209, 6.753, 8.491], [0.376, 6.528, 6.672], [5.028, 0.92, 8.741], [8.534, 9.425, 11.984], [9.854, 1.72, 9.155], [5.696, 10.062, 8.241], [9.309, 6.097, 7.042], [1.32, 4.409, 7.654], [2.557, 5.396, 14.563], [7.448, 10.162, 21.902], [2.311, 5.354, 16.137], [2.194, 2.426, 23.667], [5.698, 3.798, 22.192], [4.682, 2.575, 14.461], [0.856, 0.592, 18.779], [3.95, 6.381, 23.295], [2.177, 3.293, 19.927], [2.197, 3.796, 22.194], [5.698, 10.138, 18.243], [9.197, 9.048, 22.194], [8.009, 3.523, 17.779], [5.7, 5.236, 23.718], [7.32, 2.297, 19.481], [0.496, 7.438, 19.533], [7.446, 7.636, 21.71], [0.45, 6.383, 23.295], [0.445, 7.635, 21.71], [9.197, 7.677, 23.668], [5.72, 0.973, 19.822], [7.658, 7.722, 19.572], [5.699, 10.486, 23.717], [2.04, 4.658, 18.034], [4.235, 8.718, 17.948], [9.253, 6.412, 20.088], [9.121, 3.626, 20.112], [2.194, 7.676, 23.67], [4.272, 1.284, 17.774], [2.197, 9.047, 22.196], [7.449, 6.382, 23.294], [3.942, 7.635, 21.711], [5.727, 8.544, 20.015], [0.448, 1.133, 23.292], [0.447, 10.16, 21.904], [0.317, 2.235, 19.595], [7.562, 6.303, 18.188], [2.146, 8.778, 20.082], [10.043, 3.111, 15.017], [0.444, 2.384, 21.708], [0.306, 5.909, 18.152], [0.185, 8.495, 17.904], [8.74, 2.279, 16.331], [9.087, 5.019, 18.634], [9.197, 10.486, 23.718], [3.941, 2.384, 21.708], [5.532, 1.648, 16.083], [0.449, 4.912, 21.905], [2.198, 10.485, 23.718], [7.25, 2.148, 15.143], [5.695, 2.428, 23.663], [9.326, 8.888, 20.082], [3.749, 7.792, 19.59], [2.2, 5.234, 23.719], [3.948, 1.134, 23.293], [9.195, 2.428, 23.664], [3.948, 4.911, 21.904], [5.695, 7.677, 23.666], [9.198, 3.798, 22.192], [3.843, 3.861, 17.985], [7.448, 1.134, 23.291], [3.947, 10.16, 21.904], [6.928, 1.366, 17.636], [2.512, 6.274, 19.233], [5.697, 9.048, 22.193], [4.144, 2.515, 19.419], [7.443, 2.387, 21.707], [5.748, 3.587, 20.025], [9.595, 10.111, 18.308], [9.199, 5.236, 23.718], [8.991, 1.159, 19.547], [7.448, 4.913, 21.902], [7.565, 9.227, 18.179], [5.691, 7.227, 15.717], [2.192, 10.114, 16.331], [5.525, 10.255, 16.056], [7.246, 1.544, 12.393], [9.495, 0.509, 16.548], [9.809, 6.752, 15.592]]}, "structure_after_r2SCAN": {"cell_angstrom": [10.5, 10.5, 29.0], "elements": "Si O O Si Si O O O O Si O O O Si O Si O Si O O O O Si O Si Si Si Si O O Si O O O Si Si Si Si O O O O Si O O O Si O O O O O O O O Si O O O O O O O O O Si O Si O Si O Si O O O Hf O O Hf O Hf Hf Hf O O Hf Hf O Hf O O O Hf O Hf O O O O O Hf Hf O O Hf O Hf O O O O O O Hf Hf O O Hf O O O O O Hf O Hf O O O Hf O Hf O O O Hf Hf O O Hf O O O O Cs Cs O Cs O Cs", "tags": "011110101110101011011100011100110011010010000101001111111101111000100001212211212121211222211211112122212211112111122122121122222212211212112121111111", "positions_angstrom": [[6.169, 8.598, 8.662], [0.5, 0.069, 11.902], [9.883, 3.2, 9.849], [9.758, 10.015, 11.065], [7.317, 5.378, 12.231], [3.147, 6.063, 6.903], [1.889, 7.601, 11.518], [7.966, 6.501, 6.16], [5.351, 8.014, 9.95], [8.88, 7.654, 12.392], [1.336, 3.78, 18.102], [3.481, 0.656, 8.323], [6.619, 4.163, 13.07], [1.668, 5.991, 7.593], [6.122, 5.9, 11.254], [1.436, 3.488, 6.294], [2.449, 9.5, 13.313], [1.843, 0.406, 12.705], [7.749, 8.847, 8.853], [2.023, 4.26, 13.881], [5.087, 1.267, 10.332], [10.246, 7.42, 13.066], [9.06, 3.06, 6.64], [9.16, 4.525, 7.284], [2.323, 1.757, 8.51], [10.125, 4.104, 11.184], [5.071, 3.758, 13.411], [2.009, 6.26, 10.619], [2.502, 4.258, 5.281], [5.231, 5.897, 5.503], [8.918, 7.929, 9.504], [8.666, 4.7, 11.602], [0.892, 1.212, 9.032], [1.892, 6.64, 9.073], [4.873, 6.903, 11.06], [0.906, 3.075, 13.818], [6.396, 6.218, 6.647], [2.78, 7.969, 12.816], [6.425, 4.864, 7.584], [9.197, 1.808, 7.673], [7.706, 6.708, 13.144], [5.918, 7.503, 7.502], [6.14, 3.351, 7.007], [2.119, 2.193, 6.958], [5.834, 2.175, 8.077], [2.958, 2.726, 9.707], [3.899, 4.96, 5.93], [4.354, 7.822, 12.335], [10.445, 3.09, 5.699], [4.702, 3.563, 6.258], [2.536, 6.948, 14.064], [2.946, 0.975, 11.69], [0.836, 5.184, 10.942], [10.656, 3.142, 12.374], [3.609, 5.894, 10.747], [3.826, 2.11, 10.968], [4.395, 3.164, 12.033], [9.086, 0.746, 10.215], [7.493, 2.953, 6.124], [4.412, 5.19, 13.804], [8.512, 7.177, 10.857], [10.142, 8.918, 9.916], [1.575, 1.546, 13.836], [9.209, 6.753, 8.491], [0.376, 6.528, 6.672], [5.028, 0.92, 8.741], [8.679, 9.331, 12.104], [9.854, 1.72, 9.155], [5.696, 10.062, 8.241], [9.309, 6.097, 7.042], [1.32, 4.409, 7.654], [2.964, 5.42, 14.51], [8.489, 10.432, 21.968], [3.101, 5.365, 16.094], [3.235, 2.696, 23.733], [6.74, 4.068, 22.258], [4.904, 2.707, 14.62], [1.779, 0.953, 18.69], [4.991, 6.651, 23.361], [3.241, 3.568, 19.963], [3.239, 4.066, 22.26], [6.615, 10.427, 18.244], [10.238, 9.318, 22.26], [9.026, 3.837, 17.892], [6.742, 5.506, 23.784], [8.296, 2.612, 19.586], [1.487, 7.815, 19.559], [8.488, 7.906, 21.776], [1.491, 6.653, 23.361], [1.486, 7.905, 21.776], [10.239, 7.947, 23.734], [6.753, 1.235, 19.951], [8.67, 8.028, 19.621], [6.741, 10.756, 23.783], [3.081, 4.861, 18.05], [5.337, 8.837, 17.948], [10.295, 6.708, 20.126], [10.165, 3.928, 20.178], [3.236, 7.946, 23.736], [4.944, 1.275, 18.167], [3.238, 9.317, 22.262], [8.491, 6.652, 23.36], [4.984, 7.905, 21.777], [6.755, 8.807, 20.095], [1.489, 1.403, 23.358], [1.489, 10.43, 21.97], [1.306, 2.528, 19.652], [8.632, 6.606, 18.229], [3.19, 8.982, 20.113], [10.406, 3.301, 15.028], [1.485, 2.654, 21.774], [1.427, 6.256, 18.214], [1.146, 8.865, 17.941], [9.139, 2.542, 16.37], [10.196, 5.315, 18.685], [10.239, 10.756, 23.784], [4.982, 2.654, 21.774], [5.897, 2.229, 16.384], [1.491, 5.182, 21.971], [3.24, 10.755, 23.784], [7.497, 2.867, 15.37], [6.736, 2.698, 23.729], [10.348, 9.189, 20.113], [4.826, 8.016, 19.64], [3.242, 5.504, 23.785], [4.99, 1.404, 23.359], [10.236, 2.698, 23.73], [4.989, 5.181, 21.97], [6.737, 7.947, 23.732], [10.239, 4.068, 22.258], [4.882, 3.803, 17.776], [8.49, 1.404, 23.357], [4.988, 10.43, 21.97], [7.582, 1.861, 17.754], [3.816, 6.418, 19.126], [6.738, 9.318, 22.259], [5.153, 2.689, 19.578], [8.485, 2.657, 21.773], [6.73, 3.894, 20.082], [10.515, 10.473, 18.322], [10.24, 5.506, 23.784], [9.96, 1.466, 19.605], [8.49, 5.183, 21.968], [8.526, 9.555, 18.254], [6.41, 6.336, 16.238], [3.171, 10.227, 16.316], [6.247, 10.824, 16.181], [6.823, 0.782, 13.076], [10.049, 0.806, 16.594], [10.386, 7.607, 15.712]]}, "run_times": ["melt and quench of 2 cells with the learned potential PET-MAD, 64 runs (150 atoms): 2,106 to 4,467 s each on 4 vCPUs (AMD EPYC, Intel Xeon).", "r²SCAN relaxation, 127 runs (150 atoms): 109 to 1,030 s each on 16 vCPUs (AMD EPYC, Intel Xeon).", "HSE06 single point, 4 runs (150 atoms): 405 to 669 s each on 16 vCPUs (AMD EPYC, Intel Xeon)."]}